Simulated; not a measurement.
{"formula": "Ba2Zn2Ga", "space_group": "C2/m", "property": "plasma frequency and Fermi velocity", "method": {"name": "r²SCAN", "program": "The DFT code and BoltzTraP2 26.3.1", "known_error": "In our tests on 28 metals, its plasma frequencies missed the measured ones by 13% in the median and were mostly too high, most of all in the magnets Fe and FeSn, at 1.7 and 2.6 times the measured."}, "notes": ["BoltzTraP2 interpolated the bands from 1667 irreducible k-points. The sums over the Fermi surface are at 300 K, without spin–orbit coupling. The plasma frequency is Drude's, unscreened. All electrons are taken to have one mean free path λ, which isn't calculated. Correlations that make electrons heavier are left out.", "These are the figures of the magnetic order that is given, and can change much with that order."], "caution": "The crystal's structure or ground state is in some doubt; see the notes after the results.", "values": {"plasma_frequency_eV": 2.3, "rms_fermi_velocity_1e5_m_per_s": 2.8, "resistivity_times_mean_free_path_1e-16_ohm_m2": 28.4, "lowest_plasma_frequency_eV": 2.21, "highest_plasma_frequency_eV": 2.37, "resistivity_times_mean_free_path_along_best_axis_1e-16_ohm_m2": 25.9, "resistivity_times_mean_free_path_along_worst_axis_1e-16_ohm_m2": 31.3, "spin_polarisation_of_current_percent": 8}, "structure": {"cell": {"a": 11.268, "b": 5.09, "c": 11.416, "beta": 115.96}, "sites": [["Ba", "4i", 0.0929, 0, 0.3729], ["Ba", "4i", 0.3233, 0, 0.8415], ["Zn", "4i", 0.0996, 0, 0.9592], ["Zn", "4i", 0.4059, 0, 0.388], ["Ga", "4i", 0.3648, 0, 0.1493]], "relaxed_in": "r²SCAN", "starting_structure": "a calculated one from the Alexandria database"}, "ground_state": {"method": "r²SCAN", "program": "dft", "energy_above_hull_meV_per_atom": 49, "magnetic_order": "ferromagnetic", "kind_of_order_is_decided_in_this_method": false}, "notes_on_the_results": {"notes": ["The plasma frequency is 2.37 eV along b, 2.32 at 7° from [10−1] and 2.21 at 7° from [101], with a root mean square of 2.30.", "The resistivity times λ is 25.9 × 10⁻¹⁶ Ω m² along b, 28.6 at 2° from [10−1] and 31.3 at 3° from [101], with a harmonic mean of 28.4.", "The mean plasma frequency is 1.69 eV for the majority spin and 1.56 eV for the minority spin, which add in squares. In these sums the two spins have 0.43 and 0.33 states per eV and atom, with root-mean-square velocities of 2.72 and 2.90 × 10⁵ m/s. With one relaxation time, the current's spin polarisation is 8%, in favour of the majority spin.", "The remaining notes are on the crystal's structure and ground state.", "The magnetic order is undecided, since no order with opposed spins was tried. DFT often gives a metal weak moments that the real one lacks, so this one's may not be real."]}, "run_times": {"this_property": ["r²SCAN single point with band energies, 8 runs (10 atoms, 300 k-points, spin-polarised): from 36 s (bands at 82 k-points) to 1.7 min (bands at 574 k-points) on 16 vCPUs (AMD EPYC), summing to 9.7 min.", "BoltzTraP2, band interpolation and Boltzmann transport, 4 runs (10 atoms): from 4 s (10 bands, 82 irreducible k-points) to 16 s (11 bands, 1,667 irreducible k-points) on 4 vCPUs (AMD EPYC), summing to 29 s.", "Together these used 2.6 vCPU-hours."]}}